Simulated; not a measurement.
{"formula": "PrCdTl", "space_group": "P6_3/mmc", "property": "magnetic ground state among collinear orders", "method": {"name": "r²SCAN", "program": "our DFT code", "known_error": "On metals with no moment on V to Ni or in an f shell in our tests, it told rightly whether a magnet has a net moment or is an antiferromagnet in 4 of 7, gave moments to 7 of 18 that have no magnetic order, and made weak magnets' moments several times too large. Its competing phases and elements may have used one too. Put on one zero, their energies agreed within 0.13 meV per atom in nine of ten, but about one magnetic run in fifty ended in another state."}, "notes": ["The moments are spins alone, and a site's is that within a sphere whose radius is about 0.4 of its atom's shortest bond.", "The values with spin–orbit coupling rest on a further run, with no atom moved and the spins started along c. All the others leave it out. That run, and the one without it on the same k-points, are VASP's in r²SCAN, since our DFT code can't add it with our PAW files that hold 4f electrons in the core. VASP's hold them there too.", "A real form can lie above another if it is made at high pressure or temperature. DFT can also misrank two forms, as r²SCAN puts rutile above anatase, and hcp Co above bcc.", "Pr is calculated as trivalent, with its 4f electrons held in the core, so their moment and levels are left out. Its PAW file is pslibrary's, regenerated with an added f projector that was set by agreement with VASP.", "This is the lowest state found from six collinear starts.", "The ground state's values with spin–orbit coupling are our DFT code's without it, plus the changes that VASP finds in r²SCAN, since our DFT code can't add it with our PAW files that hold 4f electrons in the core."], "caution": "Some of these results are doubtful; see the notes after them.", "structure": {"cell": {"a": 4.972, "c": 7.659}, "sites": [["Pr", "2a", 0, 0, 0], ["Cd", "2c", "1/3", "2/3", 0.25], ["Tl", "2d", "1/3", "2/3", 0.75]], "relaxed_in": "r²SCAN", "starting_structure": "a calculated one from the Materials Project"}, "values": {"magnetic_order_without_4f_moments": "ferromagnetic", "kind_of_order_is_decided_in_this_method": false, "net_moment_without_4f_moments_μB_per_formula_unit": 0.28, "magnetisation_without_4f_moments_T": 0.04, "site_moments_without_4f_moments_μB": {"Pr": 0.14}, "spin_polarisation_at_fermi_level_percent_without_4f_moments": -29, "with_spin_orbit": {"net_spin_moment_without_4f_moments_μB_per_formula_unit": 0.13}, "without_it_on_the_same_k_points": {"net_spin_moment_without_4f_moments_μB_per_formula_unit": 0.15}}, "ground_state": {"method": "r²SCAN", "program": "our DFT code", "energy_above_hull_meV_per_atom": 53}, "notes_on_the_results": {"notes": ["Its moments are too faint for the states to be ranked, so the kind of order isn't decided.", "Its only moments lie outside the 4f shells of Pr. The real crystal's order would be set by the 4f moments, which are left out.", "The polarisation is averaged over about 0.1 eV, and is negative since it favours the minority spin.", "The crystal lies 53 meV per atom above another structure of this formula, one from OQMD in space group P6_3mc.", "DFT often gives a metal weak moments, outside its 4f shells, that the real one lacks, so this one's may not be real.", "Its states at the Fermi level have no value with spin–orbit coupling, since the ground state and the further runs with it and without it don't all have the same net moment, which may or may not be the coupling's doing."]}}